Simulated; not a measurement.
{"formula": "Am(IO3)3", "space_group": "P2_1/c", "property": "band gap", "method": {"name": "HSE06, without phonons or spin–orbit coupling", "program": "our DFT code", "known_error": "We have no test on such magnets, and in our tests on four magnetic dioxides of actinides HSE06 missed the measured gap by 0.3 eV on average."}, "notes": ["The least direct gap is taken within one spin.", "With americium this gap may depend on the code: in our one test, of its diiodide, VASP's was 0.4 eV narrower than our DFT code's.", "HSE06 with spin–orbit coupling isn't set up here for magnets.", "Spin–orbit coupling, which is left out, splits a partly filled f shell, and may change this gap markedly.", "Coordinates of k are in the reciprocal axes of the conventional cell.", "The remaining notes are on the crystal's structure and ground state.", "Nearly all the compounds of Am from which the hull is built are copies of like elements' compounds, so a missing competing phase is likelier than usual.", "A partly filled 5f shell has several states in r²SCAN, and a calculation can end in one that is up to 0.1 eV per atom above the lowest, with another gap and another ranking of the magnetic orders. In our tests against measurement, r²SCAN bound trivalent americium too weakly, by about 0.8 eV for each Am atom, and tetravalent by 0.4. So it can make americium divalent where it really isn't.", "The ground state's moments on americium are the spins alone, without the orbital moments that spin–orbit coupling brings. In trivalent americium, the usual kind, the orbital moment cancels the spin, so americium may really have no moment.", "r²SCAN puts the filled 5f levels of americium too high and the empty ones too low, so the real gap may be much wider than r²SCAN's, as it was by 1.5 to 2 eV in our tests of three dioxides.", "The ground state's band edges weren't searched for again with spin–orbit coupling, so its gap with that may be too wide. The ground state's two gaps alone don't show whether spin–orbit coupling has inverted the bands.", "r²SCAN can choose the wrong magnetic order, or give one to a crystal that really has none."], "caution": "The crystal's structure or ground state is in some doubt; see the notes after the results.", "values": {"band_gap_eV": 3.43, "gap_type": "indirect", "valence_top_at": "Γ", "conduction_bottom_at": "zone-boundary point k = (0, 0.5, 0.5)", "least_direct_gap_eV": 3.46, "least_direct_gap_at": "Γ", "band_gap_with_spin_orbit_eV": null}, "structure": {"cell": {"a": 7.242, "b": 8.634, "c": 13.559, "beta": 99.94}, "sites": [["Am", "4e", 0.1758, 0.2421, 0.1444], ["I", "4e", 0.1727, 0.7077, 0.1129], ["I", "4e", 0.2696, 0.0184, 0.8902], ["I", "4e", 0.3268, 0.5422, 0.8597], ["O", "4e", 0.0228, 0.523, 0.3855], ["O", "4e", 0.0282, 0.1725, 0.4838], ["O", "4e", 0.148, 0.6898, 0.8257], ["O", "4e", 0.1613, 0.5307, 0.1838], ["O", "4e", 0.2409, 0.2051, 0.8269], ["O", "4e", 0.3207, 0.0729, 0.0206], ["O", "4e", 0.3381, 0.029, 0.2348], ["O", "4e", 0.3611, 0.6623, 0.046], ["O", "4e", 0.4748, 0.1694, 0.6325]], "relaxed_in": "r²SCAN", "starting_structure": "a measured one from the Crystallography Open Database"}, "ground_state": {"method": "r²SCAN", "program": "our DFT code", "energy_above_hull_meV_per_atom": 0, "band_gap_eV": 0.71, "band_gap_with_spin_orbit_eV": 0.48, "magnetic_order": "ferromagnetic", "kind_of_order_is_decided_in_this_method": false}, "notes_on_the_results": {"notes": ["Both edges belong to the majority spin.", "The remaining notes are on the crystal's structure and ground state.", "One structure of this formula that might lie lower, AmI₃O₉ (a second form in space group P2_1/c, with 52 atoms in its primitive cell), went uncalculated, so the energy above the hull may be too low.", "The magnetic order is undecided, since the lowest states are too close to rank with confidence."]}, "run_times": {"this_property": ["Our DFT code, HSE06 single point with band energies, 2 runs (52 atoms, 8 k-points, bands at 5 k-points, spin-polarised): 26 to 35 min each on 32 vCPUs (Intel Xeon).", "Our DFT code, PBEsol+U single point, 2 runs (52 atoms, 4 k-points, spin-polarised): 2.3 to 3.2 min each on 4 vCPUs (Intel Xeon).", "Our DFT code, PBEsol+U search for the lowest filling of the orbitals (52 atoms, 4 k-points, spin-polarised, light settings): 3.9 min on 16 vCPUs (Intel Xeon).", "Together these used 34 vCPU-hours."]}}